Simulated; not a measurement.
{"formula": "NaLi2Sb3S6", "space_group": "C2/m", "property": "band gap", "method": {"name": "HSE06, without phonons or spin–orbit coupling, but for the values that name the coupling", "program": "dft", "known_error": "In our tests on 150 semiconductors to which it gave 1 to 4 eV, HSE06 missed the measured gap by 0.3 eV on average, and was up to about 1 eV too narrow in ionic ones."}, "notes": ["HSE06's band edges were sought on its k-mesh, at points where the ground state's bands lie at or near their edges, and where its own levels pointed to a narrower gap. So a place that symmetry doesn't fix is usually taken from those bands, and is only rough.", "The change that spin–orbit coupling makes to the gap is from HSE06 made self-consistent with it.", "In our tests on 16 gaps under 4 eV, HSE06 with the coupling was 0.2 eV narrower than measured on average, and it can be 1 eV narrower in an ionic crystal.", "Coordinates of k are in the reciprocal axes of the conventional cell."], "structure": {"cell": {"a": 17.074, "b": 3.912, "c": 7.943, "beta": 101.86}, "sites": [["Na", "2a", 0, 0, 0], ["Li", "4i", 0.3372, 0, 0.6893], ["Sb", "2c", 0, 0, 0.5], ["Sb", "4i", 0.3288, 0, 0.1718], ["S", "4i", 0.1695, 0, 0.599], ["S", "4i", 0.1783, 0, 0.1065], ["S", "4i", 0.4873, 0, 0.7334]], "relaxed_in": "r²SCAN", "starting_structure": "a calculated one from the Alexandria database"}, "values": {"band_gap_eV": 1.46, "gap_type": "indirect", "valence_top_at": "near k = (1.04, 0.16, −0.32)", "conduction_bottom_at": "zone-boundary point k = (1, 0, −0.5)", "least_direct_gap_eV": 1.61, "least_direct_gap_at": "zone-boundary point k = (1, 0, −0.5)", "band_gap_with_spin_orbit_eV": 1.39, "least_direct_gap_with_spin_orbit_eV": 1.54}, "ground_state": {"method": "r²SCAN", "program": "dft", "energy_above_hull_meV_per_atom": 60, "band_gap_eV": 1.15, "band_gap_with_spin_orbit_eV": 1.09, "magnetic_order": "none"}, "notes_on_the_results": {"notes": ["At their nearest, the two edges' k-points lie 0.29 Å⁻¹ apart."]}, "run_times": {"this_property": ["HSE06 single point with band energies, 2 runs (12 atoms): 5 s (15 k-points, bands at 2 k-points) and 52 s (80 k-points, bands at 3 k-points) on 16 vCPUs.", "HSE06+SOC single point with band energies (12 atoms, 15 k-points, bands at 2 k-points): 28 s on 16 vCPUs (AMD EPYC).", "Together these used 23 vCPU-minutes."]}}